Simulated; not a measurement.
{"what": "The passage of one Au atom through monolayer 1H-MoSe₂ with one Mo vacancy.", "series": ["Metals through monolayer 1H-MoSe₂ with one Mo vacancy (the metal changes)", "Au through openings in monolayer 1H-MoSe₂ (the opening changes)", "Au through sheets with one metal vacancy (the sheet changes)"], "method": "Plane-wave PAW DFT in our DFT code, with a smooth cutoff about 450 eV, Gaussian smearing of 0.01 eV, a dipole correction and a search for lower electronic states at each minimum and top. Structures, and every value that names no other method, are from r²SCAN+rVV10 on Γ alone, at its own lattice constant. The values of HSE06+rVV10, rev-vdW-DF2, RPBE are single points at those structures, and not their own minima or saddles. HSE06's rVV10 has our DFT code's own fitted damping. RPBE has no dispersion. Each value under energies includes the change that r²SCAN+rVV10 gave on a Γ-centred 3×3 k-mesh. The periodic cell is neutral, with one guest, and the sheet free-standing, with no substrate, metal film or field. Energies are static, with no zero-point or thermal terms, and with collinear spin and no spin–orbit coupling.", "search": "The learned potential PET-MAD-S 1.6 proposed the structures: it dropped the atom on up to ten spots of each face (or of one, where they're alike) and put it at 16 random places in the sheet, all within 2.5 Å of the defect's middle, and relaxed 1 way through, of which 1 had its minima relaxed in DFT. The minima and tops given here were then relaxed in r²SCAN+rVV10, with every atom free and the cell fixed, the tops by a climbing elastic band. The atom was also dropped into the widest channel, and straight over the potential's best landing, in r²SCAN+rVV10 itself. The path is the lowest over all those hops, which may be joined through copies by symmetry. Hops that looked far lower than the highest weren't climbed. No path was tried on which the atom stays behind in place of one of the sheet's, so a lower route may exist.", "lab_check": "The barriers are unchecked, as we found no measured one for a metal's passage through a known opening. Against related measurements, mostly on supported sheets or bulk crystals, r²SCAN+rVV10 missed two of our marks. Taking a top under the free atom's energy plus 0.3 eV as passable, it gave 4 of 5 reported outcomes (3 of them inferred with DFT's help), but not the only one that was blocked, Au at bilayer silica. For K on graphene it gave a binding 46% (0.46 eV) stronger, and a height just over 7% lower, than those on graphite, against marks of 25% and 7%. It met our marks on 6 bond lengths in graphene's holes (1.2% off on average; 4 are EXAFS fits of N-doped carbon powders) and on adatoms' sites and magnetism (5 of 6 right, but not Co's site).", "known_errors": "The search can miss a lower path or minimum. A second one, with other random starts and twice the effort, moved 5 of 58 random cases' barriers by over 0.1 eV: one down by 0.4 eV (53%), and four up by 8 to 14%. Another learned potential led DFT to a barrier over 0.1 eV lower in 2 of 27 (by 4 to 5%), and to such a deeper minimum in 1 of 28 (by 7% of its binding). Cells about twice as large moved 10 barriers by 0.05 eV on average (1.5% of their mean, but 45% of the smallest), and their binding energies by up to 7%, though the cases that depend most on the k-mesh weren't among them. In 4 cases VASP, on the same structures, differed by up to 0.02 eV in the barrier (at most 8%) and up to 0.13 eV in the binding energy (29% of that one).", "definitions": "A minimum counts if the guest has pulled none of the sheet's atoms from its place and lies within 3.3 Å of the defect's axis, or else only where no other was found. A landing is the lowest such one that an atom dropped from that side relaxed into, which can lie within the sheet, or at which the proposed paths stopped at over 2.2 Å from the middle on that side, if the way from there has the same top. A barrier is the path's top over that landing, so it leaves out the energy to get away again afterwards. The binding energy is the free atom's and the empty sheet's, less that of the deepest minimum that counts, which needn't lie on the path. A height is over the sheet's middle plane, as that lies about the atom. The solid metal is fcc Au.", "empty_sheet": {"cell": "Mo26Se54", "unstrained_lattice_constant_A": 3.304, "faces_are_alike": true, "widest_straight_channel_radius_to_the_nuclei_A": 1.9, "cell_moment_muB": {"r²SCAN+rVV10": 4.0, "HSE06+rVV10": 4.0, "rev-vdW-DF2": 4.0, "RPBE": 4.0}, "highest_filled_and_lowest_empty_level_from_the_upper_vacuum_eV": {"r²SCAN+rVV10": [-5.33, -4.96], "HSE06+rVV10": [-5.62, -4.79]}, "about": "This is the lowest form that was found from starts near the plain cut. One whose atoms have hopped to other sites could be lower.", "largest_move_as_the_opening_relaxed_A": 0.11}, "free_atom_moment_muB": {"r²SCAN+rVV10": 1.0, "HSE06+rVV10": 1.0, "rev-vdW-DF2": 1.0, "RPBE": 1.0}, "outcome": "In r²SCAN+rVV10 the opening holds the atom 3.3 eV more tightly than the perfect sheet does, so getting away costs more than passing.", "energies": {"barrier_from_above_eV": {"r²SCAN+rVV10": 0.01, "HSE06+rVV10": 0.01, "rev-vdW-DF2": 0.01, "RPBE": 0.01}, "binding_energy_eV": {"r²SCAN+rVV10": 4.33, "HSE06+rVV10": 4.5, "rev-vdW-DF2": 3.69, "RPBE": 2.59}, "top_over_the_free_atom_eV": {"r²SCAN+rVV10": -4.32, "HSE06+rVV10": -4.49, "rev-vdW-DF2": -3.68, "RPBE": -2.58}, "deepest_minimum_over_the_solid_metal_eV": {"r²SCAN+rVV10": -0.51}, "top_over_the_solid_metal_eV": {"r²SCAN+rVV10": -0.5}, "deepest_minimum_over_an_adatom_on_the_perfect_sheet_eV": {"r²SCAN+rVV10": -3.29, "HSE06+rVV10": -3.61, "rev-vdW-DF2": -2.75, "RPBE": -2.26}, "top_over_an_adatom_on_the_perfect_sheet_eV": {"r²SCAN+rVV10": -3.28, "HSE06+rVV10": -3.61, "rev-vdW-DF2": -2.74, "RPBE": -2.25}}, "agreement": {"barrier_from_above": "The 4 functionals span 0.00 eV, and agree on the sign.", "binding_energy": "The 4 functionals span 1.91 eV (44% of r²SCAN+rVV10's value), and agree on the sign.", "top_over_the_free_atom": "The 4 functionals span 1.91 eV (44% of r²SCAN+rVV10's value), and agree on the sign."}, "landing_from_above": {"height_A": 0.13, "nearest_neighbours_A": {"Se": [2.48, 2.48, 2.48, 2.48], "Mo": [2.94, 2.94]}, "guest_hirshfeld_moment_muB": 0.14, "guest_bader_charge_e": 0.06, "largest_move_of_a_sheet_atom_A": 0.35, "cell_moment_muB": {"r²SCAN+rVV10": 3.0, "HSE06+rVV10": 3.0, "rev-vdW-DF2": 3.0, "RPBE": 3.0}, "highest_filled_and_lowest_empty_level_from_the_upper_vacuum_eV": {"r²SCAN+rVV10": [-5.04, -4.63], "HSE06+rVV10": [-5.29, -4.44]}}, "top_of_the_path": {"height_A": 0.0, "nearest_neighbours_A": {"Se": [2.47, 2.47, 2.47, 2.47], "Mo": [2.94, 2.94]}, "guest_hirshfeld_moment_muB": 0.14, "guest_bader_charge_e": 0.07, "largest_move_of_a_sheet_atom_A": 0.24, "cell_moment_muB": {"r²SCAN+rVV10": 3.0, "HSE06+rVV10": 3.0, "rev-vdW-DF2": 3.0, "RPBE": 3.0}, "highest_filled_and_lowest_empty_level_from_the_upper_vacuum_eV": {"r²SCAN+rVV10": [-5.08, -4.64], "HSE06+rVV10": [-5.33, -4.44]}, "energy_of_bending_the_sheet_alone_eV": 0.53}, "path": {"about": "From above to below, in r²SCAN+rVV10, without the finer mesh. Energies count from the landing from above, and the images' include the smearing's entropy.", "steps": [{"minimum_eV": 0.0, "height_A": 0.13, "nearest_neighbours_A": {"Se": [2.48, 2.48, 2.48, 2.48], "Mo": [2.94, 2.94]}}, {"hop": "climbed", "top_eV": 0.01, "images_height_A": [0.13, 0.07, 0.0, -0.07, -0.13], "images_eV": [0.0, 0.0, 0.01, 0.0, 0.0], "images_cell_moment_muB": [3.0, 3.0, 3.0, 3.0, 3.0]}, {"minimum_eV": 0.0, "height_A": -0.13, "nearest_neighbours_A": {"Se": [2.48, 2.48, 2.48, 2.48], "Mo": [2.94, 2.94]}}], "crosses_this_far_from_the_axis_A": 0.6, "higher_paths_tops_eV": [0.43]}, "structures": {"about": "Cartesian positions in Å, from r²SCAN+rVV10, of the guest and of 24 of the sheet's atoms about its way.", "cell": [[14.866, 8.583, 0.0], [-14.866, 8.583, 0.0], [0.0, 0.0, 17.0]], "empty": ["Mo 3.31 0.01 0.00", "Se -3.25 1.88 1.64", "Se -3.25 1.88 -1.64", "Se 1.57 -0.91 1.59", "Se 1.57 -0.91 -1.59", "Mo -1.61 2.92 0.00", "Se 0.03 1.91 1.59", "Se 0.03 1.91 -1.59", "Se -1.64 4.80 1.67", "Se -1.64 4.80 -1.67", "Mo 1.69 2.92 0.00", "Se 3.31 1.91 1.66", "Se 3.31 1.91 -1.66", "Se 1.66 4.81 1.67", "Mo -1.68 -2.93 0.00", "Se 0.00 -3.82 1.66", "Se 0.00 -3.82 -1.66", "Mo 1.65 -2.88 0.00", "Se -3.33 -3.84 -1.67", "Se -4.98 -0.98 1.67", "Se -4.98 -0.98 -1.67", "Mo -3.33 -0.07 0.00", "Se -1.64 -0.98 1.59", "Se -1.64 -0.98 -1.59"], "landing_from_above": ["Au -0.51 0.29 0.16", "Mo 3.39 -0.06 -0.07", "Se -3.33 1.92 1.69", "Se -3.30 1.91 -1.59", "Se 1.70 -0.98 1.54", "Se 1.83 -1.06 -1.79", "Mo -1.68 2.99 0.06", "Se 0.03 2.11 1.76", "Se 0.03 1.98 -1.57", "Se -1.67 4.86 1.71", "Se -1.66 4.81 -1.65", "Mo 1.70 3.00 0.03", "Se 3.31 1.86 1.62", "Se 3.29 1.91 -1.66", "Se 1.66 4.85 1.70", "Mo -1.74 -2.97 0.02", "Se 0.04 -3.79 1.61", "Se -0.01 -3.80 -1.66", "Mo 1.75 -2.91 -0.07", "Se -3.36 -3.84 -1.68", "Se -5.04 -0.99 1.71", "Se -4.99 -0.97 -1.65", "Mo -3.43 -0.04 0.06", "Se -1.81 -1.08 1.76", "Se -1.70 -1.01 -1.57"], "top_of_the_path": ["Au -0.52 0.30 0.00", "Mo 3.39 -0.06 0.00", "Se -3.32 1.91 1.64", "Se -3.32 1.91 -1.64", "Se 1.77 -1.02 1.67", "Se 1.77 -1.02 -1.67", "Mo -1.68 2.99 0.00", "Se 0.03 2.04 1.67", "Se 0.03 2.04 -1.67", "Se -1.66 4.84 1.68", "Se -1.66 4.84 -1.68", "Mo 1.70 2.99 0.00", "Se 3.30 1.88 1.64", "Se 3.30 1.88 -1.64", "Se 1.65 4.84 1.69", "Mo -1.74 -2.97 0.00", "Se 0.02 -3.80 1.64", "Se 0.02 -3.80 -1.64", "Mo 1.75 -2.91 0.00", "Se -3.36 -3.85 -1.69", "Se -5.02 -0.98 1.68", "Se -5.02 -0.98 -1.68", "Mo -3.43 -0.04 0.00", "Se -1.75 -1.05 1.67", "Se -1.75 -1.05 -1.67"]}, "run_times": ["relaxation with r²SCAN+rVV10 in our DFT code (3 atoms): 7 s on 8 vCPUs (AMD EPYC).", "starting structures, relaxed by the learned potential PET-MAD-S 1.6 (80 atoms): 45 s on 4 vCPUs (AMD EPYC).", "r²SCAN+rVV10 relaxations in our DFT code, with searches for lower electronic states, 25 runs (80 to 81 atoms): 198 to 1,491 s each on 16 vCPUs (AMD EPYC, Intel Xeon).", "a search for resting places and paths, by the learned potential PET-MAD-S 1.6 (81 atoms): 213 s on 8 vCPUs (AMD EPYC).", "r²SCAN+rVV10 climbing elastic band in our DFT code, with a search for lower electronic states at its top, 3 runs (81 atoms): 961 to 1,792 s each on 16 vCPUs (AMD EPYC, Intel Xeon).", "single points in our DFT code, with searches for lower electronic states, by r²SCAN+rVV10, rev-vdW-DF2, RPBE, 4 runs (1 to 81 atoms): 32 to 1,916 s each on 16 vCPUs (AMD EPYC).", "HSE06+rVV10 single point in our DFT code, started from r²SCAN+rVV10's, with searches for lower electronic states, 4 runs (1 to 81 atoms): 14 to 81 s each on one H200.", "single points in our DFT code, with searches for lower electronic states, by r²SCAN+rVV10 (80 atoms): 1,472 s on 16 vCPUs (AMD EPYC).", "r²SCAN+rVV10 relaxation of the solid metal in our DFT code (1 atoms): 7 s on 8 vCPUs (AMD EPYC)."]}